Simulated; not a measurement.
{"material": "amorphous Ti₀.₈Y₀.₂O₁.₉ on InGaP₂", "family": "amorphous insulators on silicon, germanium and other cubic channels", "design": {"channel": "InGaP2", "host": "Ti", "guest": "Y", "share": 0.2, "nitrogen": 0}, "what": "one periodic stack of amorphous Ti₀.₈Y₀.₂O₁.₉ and InGaP₂(001), with two interfaces", "formula": "Ga24In24Ti40Y10O107P40", "method": "A stack is periodic, with two abrupt interfaces on InGaP₂(001), and has no native oxide, interlayer, hydrogen or fixed charge. Both of the channel's faces end in Ga and In. The insulator has just enough extra anions to take the electrons of the faces' cut bonds. The channel is an unstrained, ordered cell of eight atoms, and not a random alloy. The insulator was melted and quenched between the faces by the learned potential PET-MAD, with every mass set to 25 u, under restraints that keep the channel whole, its back bonds free of anions, the anions apart and the film unpolarised. Then r²SCAN relaxed it for up to about eight steps at one k-point, with the channel's inner planes held, and lined up the two sides by the potentials at their atoms. The insulator's edges are medians over 6 cells of the glass alone, which PET-MAD quenched and r²SCAN relaxed. They are from PBE0 with 1/ε∞ of exact exchange, in one snapshot of PET-MAD's zero-point and 300 K vibrations. The channel's edges are HSE06's at r²SCAN's lattice, with the valence edge raised as spin–orbit coupling raises r²SCAN's. The code is our DFT code, but for the channel's lattice and spin–orbit shift and the glass's ε∞, which are VASP's.", "check_against_measurements": {"summary": "This method failed its check, against internal photoemission from one group on 12 channels and photoemission from seven groups on silicon. Between channels, a change in the insulator's conduction edge over the channel's valence edge was 0.68 eV off (root mean square), where 0.5 was allowed and predicting no change gives 0.70. A change of insulator was 0.69 eV off for electrons, against 0.64, and 0.87 for holes, against 0.92. Without silica, both were about twice as far off as predicting no change. Against internal photoemission, the conduction edges of insulators other than silica lay 0.5 eV too low on silicon, on average, and 0.5 eV too high on germanium. Barriers for holes were 0.7 eV too high on average, and Al₂O₃'s and HfO₂'s on silicon 0.9 to 2.3 eV too high. Nine of the alloy channels weren't compared, SiGe among them. The channel's gap, which the barrier for electrons subtracts, is unchecked, as are the density, the permittivity and the bonds.", "properties": {}}, "caveats": ["The potential feels no long-range field, and it sets where the ions near the interface end up, and so the interface's dipole. Melting eight pairs again in r²SCAN moved their mean barriers by up to 0.7 eV, and the standard errors leave that out.", "A stack has a gap if r²SCAN gives it over 0.3 eV at its one k-point. The others are averaged in, and the mean is unsound if they are the majority.", "By our own rule, a cell is partly crystallised if its cations' strongest Bragg peak is over half a perfect crystal's. Glassy ones have 0.15 to 0.4 of it, and some lie between.", "The hybrid's gaps of these glasses can miss those of real films by about 2 eV either way. Silica's is 9.9 eV against a measured 8.9 (Afanas'ev and Stesmans, 2000)."], "this_stack": {"electron_barrier_ev": 0.873, "hole_barrier_ev": 2.311, "r2scan_gap_at_one_k_point_ev": 1.875}, "mean_of_all_stacks": {"electron_barrier_ev": 0.818, "hole_barrier_ev": 2.365, "percent_with_a_gap": 100.0}, "partly_crystallised": false, "strongest_bragg_peak_of_the_cations": 0.378, "mean_atom_of_the_channel_faces": {"bonds_to_insulator_anions": 2.188, "bonds_to_insulator_cations": 0.188, "bonds_along_the_face": 0.0, "share_with_under_four_bonds": 0.0}, "largest_force_left_ev_angstrom": 0.148, "quench_ps": 14.4, "structure_from_learned_potential": {"lattice_angstrom": [[11.355, 0.0, 0.0], [0.0, 11.355, 0.0], [0.0, 0.0, 32.177]], "sites_fractional": [["Ga", 0.9859, 0.9908, 0.4406], ["In", 0.2713, 0.2916, 0.4473], ["Ga", 0.9958, 0.5136, 0.4435], ["In", 0.2313, 0.7377, 0.4468], ["Ga", 0.5028, 0.0152, 0.4264], ["In", 0.7608, 0.2621, 0.441], ["Ga", 0.4941, 0.4886, 0.4369], ["In", 0.7116, 0.7083, 0.4471], ["P", 0.1108, 0.3785, 0.4017], ["P", 0.3709, 0.142, 0.3954], ["P", 0.1189, 0.8784, 0.3991], ["P", 0.3798, 0.6301, 0.3994], ["P", 0.6156, 0.3694, 0.3947], ["P", 0.883, 0.1247, 0.3971], ["P", 0.6194, 0.8666, 0.3968], ["P", 0.8749, 0.6284, 0.3966], ["Ga", 0.0014, 0.2506, 0.3541], ["In", 0.2482, 0.0012, 0.3531], ["Ga", 0.9977, 0.7518, 0.3549], ["In", 0.2481, 0.5004, 0.3542], ["Ga", 0.4989, 0.2505, 0.3518], ["In", 0.7504, 0.9975, 0.3526], ["Ga", 0.4969, 0.7491, 0.3532], ["In", 0.7496, 0.4995, 0.3524], ["P", 0.1144, 0.125, 0.3088], ["P", 0.3856, 0.375, 0.3088], ["P", 0.1144, 0.625, 0.3088], ["P", 0.3856, 0.875, 0.3088], ["P", 0.6144, 0.125, 0.3088], ["P", 0.8856, 0.375, 0.3088], ["P", 0.6144, 0.625, 0.3088], ["P", 0.8856, 0.875, 0.3088], ["Ga", 0.0, 0.0, 0.2647], ["In", 0.25, 0.25, 0.2647], ["Ga", 0.0, 0.5, 0.2647], ["In", 0.25, 0.75, 0.2647], ["Ga", 0.5, 0.0, 0.2647], ["In", 0.75, 0.25, 0.2647], ["Ga", 0.5, 0.5, 0.2647], ["In", 0.75, 0.75, 0.2647], ["P", 0.1144, 0.375, 0.2206], ["P", 0.3856, 0.125, 0.2206], ["P", 0.1144, 0.875, 0.2206], ["P", 0.3856, 0.625, 0.2206], ["P", 0.6144, 0.375, 0.2206], ["P", 0.8856, 0.125, 0.2206], ["P", 0.6144, 0.875, 0.2206], ["P", 0.8856, 0.625, 0.2206], ["Ga", 0.0, 0.25, 0.1764], ["In", 0.25, 0.0, 0.1764], ["Ga", 0.0, 0.75, 0.1764], ["In", 0.25, 0.5, 0.1764], ["Ga", 0.5, 0.25, 0.1764], ["In", 0.75, 0.0, 0.1764], ["Ga", 0.5, 0.75, 0.1764], ["In", 0.75, 0.5, 0.1764], ["P", 0.1144, 0.125, 0.1323], ["P", 0.3856, 0.375, 0.1323], ["P", 0.1144, 0.625, 0.1323], ["P", 0.3856, 0.875, 0.1323], ["P", 0.6144, 0.125, 0.1323], ["P", 0.8856, 0.375, 0.1323], ["P", 0.6144, 0.625, 0.1323], ["P", 0.8856, 0.875, 0.1323], ["Ga", 0.0077, 0.9949, 0.0891], ["In", 0.2531, 0.2459, 0.0852], ["Ga", 0.0033, 0.4982, 0.0872], ["In", 0.2517, 0.7469, 0.0855], ["Ga", 0.5016, 0.0023, 0.0881], ["In", 0.7528, 0.2466, 0.0867], ["Ga", 0.4973, 0.5026, 0.0875], ["In", 0.755, 0.7456, 0.0888], ["P", 0.1145, 0.3753, 0.0403], ["P", 0.3979, 0.1248, 0.0403], ["P", 0.1336, 0.8921, 0.0424], ["P", 0.3783, 0.6131, 0.0388], ["P", 0.624, 0.3878, 0.0448], ["P", 0.8853, 0.1055, 0.0452], ["P", 0.6164, 0.8708, 0.0464], ["P", 0.8945, 0.6275, 0.0426], ["Ga", 0.0006, 0.232, 0.0039], ["In", 0.2967, 0.978, 0.9896], ["Ga", 0.0104, 0.7683, 0.0042], ["In", 0.2641, 0.4663, 0.9878], ["Ga", 0.505, 0.2737, 0.0008], ["In", 0.7646, 0.9661, 0.999], ["Ga", 0.5054, 0.7447, 0.0023], ["In", 0.7418, 0.5279, 0.9981], ["O", 0.3027, 0.7808, 0.5053], ["O", 0.0625, 0.3664, 0.6713], ["Ti", 0.9161, 0.142, 0.527], ["O", 0.3543, 0.1084, 0.9394], ["O", 0.01, 0.8121, 0.9008], ["Ti", 0.8283, 0.7897, 0.8305], ["Ti", 0.5777, 0.138, 0.7338], ["Ti", 0.677, 0.7139, 0.7447], ["O", 0.7814, 0.7314, 0.8896], ["O", 0.2117, 0.7128, 0.8875], ["O", 0.5429, 0.0065, 0.535], ["Ti", 0.7408, 0.2928, 0.6735], ["Ti", 0.4482, 0.3614, 0.6935], ["Ti", 0.2073, 0.0692, 0.6138], ["Ti", 0.8534, 0.4784, 0.5183], ["O", 0.8185, 0.6181, 0.6455], ["O", 0.8636, 0.2658, 0.9745], ["Ti", 0.9472, 0.8023, 0.7558], ["O", 0.2037, 0.2996, 0.7612], ["O", 0.707, 0.4677, 0.5392], ["Ti", 0.6312, 0.4562, 0.8307], ["O", 0.0443, 0.4728, 0.503], ["Y", 0.4914, 0.7741, 0.8242], ["O", 0.1196, 0.1735, 0.9708], ["O", 0.3589, 0.668, 0.7091], ["O", 0.5136, 0.7504, 0.8907], ["Y", 0.4393, 0.2684, 0.9035], ["Ti", 0.2279, 0.8117, 0.5569], ["O", 0.6166, 0.6153, 0.5895], ["O", 0.4022, 0.3594, 0.9677], ["Ti", 0.2012, 0.374, 0.638], ["O", 0.2386, 0.2736, 0.8964], ["O", 0.1282, 0.0886, 0.7954], ["O", 0.0899, 0.0414, 0.6557], ["O", 0.3972, 0.87, 0.5682], ["O", 0.1261, 0.448, 0.5863], ["Y", 0.0577, 0.6283, 0.6036], ["Ti", 0.4625, 0.8611, 0.5132], ["Ti", 0.0685, 0.2325, 0.7762], ["O", 0.7127, 0.81, 0.6973], ["O", 0.9574, 0.7143, 0.8083], ["Ti", 0.8453, 0.8573, 0.9151], ["O", 0.2472, 0.6954, 0.593], ["Ti", 0.2065, 0.9583, 0.7839], ["O", 0.0389, 0.635, 0.6722], ["O", 0.7649, 0.5186, 0.8561], ["Y", 0.3906, 0.8736, 0.7092], ["O", 0.5728, 0.9389, 0.8413], ["Ti", 0.4453, 0.0562, 0.8301], ["O", 0.2377, 0.5335, 0.6532], ["Y", 0.4121, 0.5803, 0.6104], ["O", 0.1414, 0.2234, 0.6152], ["Ti", 0.8573, 0.7624, 0.668], ["O", 0.1313, 0.5841, 0.7441], ["Ti", 0.6048, 0.138, 0.512], ["O", 0.7292, 0.3914, 0.6282], ["O", 0.0166, 0.1747, 0.7234], ["O", 0.7409, 0.1775, 0.729], ["O", 0.6872, 0.3415, 0.7944], ["O", 0.2302, 0.2877, 0.5165], ["O", 0.8687, 0.2027, 0.6542], ["O", 0.3378, 0.0058, 0.6397], ["Ti", 0.8788, 0.891, 0.5883], ["O", 0.5874, 0.03, 0.6192], ["O", 0.3126, 0.3054, 0.6702], ["O", 0.8505, 0.8055, 0.5444], ["O", 0.9557, 0.3656, 0.767], ["O", 0.9059, 0.0434, 0.57], ["O", 0.8428, 0.628, 0.4934], ["O", 0.7941, 0.1991, 0.8888], ["Y", 0.6246, 0.6094, 0.9071], ["Ti", 0.194, 0.6395, 0.6955], ["O", 0.9582, 0.3523, 0.8981], ["Y", 0.5074, 0.9416, 0.9123], ["O", 0.8595, 0.6771, 0.7298], ["O", 0.9561, 0.2916, 0.5434], ["O", 0.4083, 0.4447, 0.7475], ["Ti", 0.9563, 0.7492, 0.5015], ["O", 0.5918, 0.1256, 0.4568], ["Ti", 0.752, 0.5303, 0.6028], ["O", 0.8936, 0.847, 0.9738], ["O", 0.9512, 0.8732, 0.7005], ["O", 0.0449, 0.544, 0.8646], ["O", 0.1243, 0.691, 0.9734], ["O", 0.5171, 0.2585, 0.5313], ["O", 0.8784, 0.1825, 0.8098], ["Ti", 0.1566, 0.3998, 0.8709], ["O", 0.3519, 0.1373, 0.577], ["O", 0.7118, 0.9462, 0.9363], ["O", 0.9732, 0.8028, 0.6218], ["O", 0.3889, 0.2233, 0.8257], ["O", 0.5854, 0.7593, 0.5086], ["O", 0.4323, 0.2239, 0.7417], ["O", 0.3491, 0.3877, 0.5915], ["Ti", 0.6217, 0.9112, 0.6598], ["O", 0.186, 0.4917, 0.928], ["O", 0.5799, 0.2593, 0.6839], ["O", 0.485, 0.478, 0.6616], ["O", 0.767, 0.1761, 0.5055], ["Ti", 0.4479, 0.0069, 0.5963], ["O", 0.4248, 0.9304, 0.4656], ["O", 0.7976, 0.3895, 0.7125], ["O", 0.612, 0.5808, 0.733], ["O", 0.1657, 0.8598, 0.829], ["O", 0.7648, 0.8691, 0.6284], ["Y", 0.9601, 0.5017, 0.7157], ["O", 0.4993, 0.8241, 0.6514], ["Y", 0.7121, 0.0781, 0.8406], ["O", 0.3955, 0.4019, 0.4681], ["O", 0.2334, 0.9933, 0.7239], ["O", 0.3552, 0.9779, 0.8665], ["Ti", 0.3685, 0.2835, 0.5517], ["O", 0.6992, 0.7333, 0.8046], ["O", 0.2065, 0.8041, 0.6768], ["Ti", 0.5856, 0.5965, 0.5297], ["Ti", 0.8116, 0.2848, 0.7659], ["Ti", 0.1003, 0.6315, 0.9229], ["Ti", 0.9557, 0.2127, 0.8645], ["O", 0.1899, 0.9582, 0.9323], ["Ti", 0.1909, 0.1314, 0.9242], ["Ti", 0.1147, 0.919, 0.6962], ["O", 0.8991, 0.5376, 0.572], ["O", 0.3428, 0.6753, 0.792], ["Ti", 0.9001, 0.5001, 0.8907], ["O", 0.0723, 0.2963, 0.834], ["O", 0.173, 0.9615, 0.5752], ["Ti", 0.0199, 0.2004, 0.6683], ["O", 0.9122, 0.8631, 0.466], ["O", 0.2489, 0.4583, 0.8331], ["O", 0.3722, 0.9553, 0.7857], ["O", 0.5383, 0.5706, 0.8117], ["O", 0.4433, 0.5643, 0.5408], ["O", 0.6086, 0.2389, 0.9554], ["O", 0.9408, 0.5883, 0.934], ["Ti", 0.0975, 0.369, 0.5394], ["O", 0.848, 0.8938, 0.7825], ["O", 0.5445, 0.1253, 0.8765], ["O", 0.6157, 0.65, 0.9734], ["O", 0.8609, 0.4047, 0.465], ["O", 0.1086, 0.8407, 0.754], ["O", 0.5243, 0.7754, 0.7525], ["O", 0.0525, 0.1092, 0.8874], ["O", 0.0095, 0.0887, 0.4862], ["O", 0.4311, 0.8609, 0.9709], ["O", 0.078, 0.7546, 0.5412], ["Y", 0.1617, 0.6455, 0.8141], ["Ti", 0.4448, 0.6081, 0.753], ["Ti", 0.3513, 0.3109, 0.7802], ["O", 0.6062, 0.5666, 0.4686], ["Ti", 0.1571, 0.8631, 0.8865], ["O", 0.585, 0.1036, 0.7877], ["O", 0.5538, 0.4208, 0.8784], ["O", 0.836, 0.9342, 0.8629], ["Ti", 0.755, 0.2858, 0.9365], ["O", 0.5522, 0.9997, 0.7048], ["O", 0.7493, 0.4536, 0.9365], ["O", 0.065, 0.6637, 0.4618]]}, "structure_after_r2scan": {"lattice_angstrom": [[11.355, 0.0, 0.0], [0.0, 11.355, 0.0], [0.0, 0.0, 32.177]], "sites_fractional": [["Ga", 0.9839, 0.988, 0.4407], ["In", 0.2732, 0.2912, 0.4477], ["Ga", 0.9949, 0.5117, 0.4447], ["In", 0.2302, 0.7362, 0.4474], ["Ga", 0.5014, 0.0146, 0.4278], ["In", 0.7561, 0.2572, 0.4426], ["Ga", 0.4934, 0.4896, 0.4376], ["In", 0.7119, 0.7076, 0.4463], ["P", 0.1102, 0.3769, 0.4027], ["P", 0.3712, 0.1418, 0.3958], ["P", 0.1175, 0.8765, 0.3995], ["P", 0.3794, 0.631, 0.3997], ["P", 0.6144, 0.3683, 0.3958], ["P", 0.882, 0.1247, 0.398], ["P", 0.6178, 0.8668, 0.3977], ["P", 0.8747, 0.6267, 0.397], ["Ga", 0.0007, 0.2502, 0.3543], ["In", 0.2477, 0.0002, 0.3534], ["Ga", 0.9968, 0.7505, 0.3548], ["In", 0.2476, 0.4996, 0.3548], ["Ga", 0.4988, 0.2504, 0.3518], ["In", 0.7498, 0.9971, 0.3531], ["Ga", 0.4965, 0.7492, 0.3532], ["In", 0.7486, 0.4977, 0.3526], ["P", 0.1144, 0.125, 0.3088], ["P", 0.3856, 0.375, 0.3088], ["P", 0.1144, 0.625, 0.3088], ["P", 0.3856, 0.875, 0.3088], ["P", 0.6144, 0.125, 0.3088], ["P", 0.8856, 0.375, 0.3088], ["P", 0.6144, 0.625, 0.3088], ["P", 0.8856, 0.875, 0.3088], ["Ga", 0.0, 0.0, 0.2647], ["In", 0.25, 0.25, 0.2647], ["Ga", 0.0, 0.5, 0.2647], ["In", 0.25, 0.75, 0.2647], ["Ga", 0.5, 0.0, 0.2647], ["In", 0.75, 0.25, 0.2647], ["Ga", 0.5, 0.5, 0.2647], ["In", 0.75, 0.75, 0.2647], ["P", 0.1144, 0.375, 0.2206], ["P", 0.3856, 0.125, 0.2206], ["P", 0.1144, 0.875, 0.2206], ["P", 0.3856, 0.625, 0.2206], ["P", 0.6144, 0.375, 0.2206], ["P", 0.8856, 0.125, 0.2206], ["P", 0.6144, 0.875, 0.2206], ["P", 0.8856, 0.625, 0.2206], ["Ga", 0.0, 0.25, 0.1764], ["In", 0.25, 0.0, 0.1764], ["Ga", 0.0, 0.75, 0.1764], ["In", 0.25, 0.5, 0.1764], ["Ga", 0.5, 0.25, 0.1764], ["In", 0.75, 0.0, 0.1764], ["Ga", 0.5, 0.75, 0.1764], ["In", 0.75, 0.5, 0.1764], ["P", 0.1144, 0.125, 0.1323], ["P", 0.3856, 0.375, 0.1323], ["P", 0.1144, 0.625, 0.1323], ["P", 0.3856, 0.875, 0.1323], ["P", 0.6144, 0.125, 0.1323], ["P", 0.8856, 0.375, 0.1323], ["P", 0.6144, 0.625, 0.1323], ["P", 0.8856, 0.875, 0.1323], ["Ga", 0.0075, 0.9952, 0.0894], ["In", 0.252, 0.2464, 0.0851], ["Ga", 0.0031, 0.4979, 0.0877], ["In", 0.2518, 0.7468, 0.0856], ["Ga", 0.5004, 0.0031, 0.0881], ["In", 0.7522, 0.2469, 0.087], ["Ga", 0.4976, 0.5021, 0.0874], ["In", 0.7538, 0.7464, 0.0892], ["P", 0.1119, 0.3751, 0.0405], ["P", 0.3967, 0.1255, 0.0401], ["P", 0.1339, 0.8934, 0.0428], ["P", 0.377, 0.6113, 0.039], ["P", 0.6243, 0.3876, 0.0447], ["P", 0.8834, 0.1049, 0.0457], ["P", 0.6148, 0.8708, 0.0467], ["P", 0.8932, 0.6269, 0.0439], ["Ga", 0.9969, 0.2319, 0.0047], ["In", 0.2951, 0.9788, 0.9894], ["Ga", 0.0096, 0.7666, 0.0066], ["In", 0.2615, 0.465, 0.9885], ["Ga", 0.5036, 0.275, 0.0008], ["In", 0.7652, 0.964, 0.9998], ["Ga", 0.5044, 0.7433, 0.003], ["In", 0.7423, 0.5287, 0.9985], ["O", 0.2983, 0.7807, 0.5065], ["O", 0.062, 0.3614, 0.6744], ["Ti", 0.9153, 0.1323, 0.5286], ["O", 0.3494, 0.1085, 0.9392], ["O", 0.0122, 0.802, 0.9037], ["Ti", 0.8191, 0.7825, 0.8324], ["Ti", 0.5783, 0.1279, 0.7337], ["Ti", 0.6732, 0.7047, 0.7466], ["O", 0.7821, 0.7221, 0.8913], ["O", 0.2139, 0.7086, 0.8907], ["O", 0.5362, 0.0072, 0.5368], ["Ti", 0.7405, 0.2862, 0.6734], ["Ti", 0.4501, 0.3574, 0.6938], ["Ti", 0.2045, 0.0634, 0.6159], ["Ti", 0.8465, 0.4804, 0.5178], ["O", 0.8114, 0.6083, 0.6471], ["O", 0.8595, 0.2649, 0.9748], ["Ti", 0.9358, 0.8018, 0.7574], ["O", 0.2035, 0.3004, 0.7634], ["O", 0.7011, 0.4687, 0.5398], ["Ti", 0.6274, 0.4513, 0.831], ["O", 0.0346, 0.4705, 0.5049], ["Y", 0.4799, 0.7722, 0.8257], ["O", 0.1182, 0.1718, 0.9729], ["O", 0.3518, 0.6588, 0.7119], ["O", 0.5142, 0.7472, 0.8914], ["Y", 0.436, 0.2627, 0.904], ["Ti", 0.2238, 0.8084, 0.558], ["O", 0.6121, 0.6121, 0.5908], ["O", 0.4008, 0.3602, 0.9675], ["Ti", 0.1981, 0.3699, 0.6399], ["O", 0.2339, 0.2734, 0.8974], ["O", 0.1325, 0.0908, 0.7991], ["O", 0.0874, 0.0351, 0.6582], ["O", 0.393, 0.8666, 0.5699], ["O", 0.1207, 0.4412, 0.5883], ["Y", 0.0546, 0.6233, 0.6032], ["Ti", 0.4568, 0.8613, 0.5144], ["Ti", 0.0687, 0.2325, 0.7784], ["O", 0.706, 0.7999, 0.6986], ["O", 0.9501, 0.714, 0.8095], ["Ti", 0.8461, 0.8495, 0.9168], ["O", 0.2431, 0.6916, 0.5942], ["Ti", 0.2036, 0.9573, 0.786], ["O", 0.0332, 0.628, 0.6721], ["O", 0.7585, 0.5149, 0.8569], ["Y", 0.3855, 0.8656, 0.7119], ["O", 0.5781, 0.9317, 0.8407], ["Ti", 0.4501, 0.0474, 0.8315], ["O", 0.2347, 0.5298, 0.6542], ["Y", 0.4095, 0.5783, 0.6115], ["O", 0.1402, 0.2179, 0.6198], ["Ti", 0.8509, 0.7534, 0.6686], ["O", 0.1222, 0.585, 0.7455], ["Ti", 0.6028, 0.1367, 0.514], ["O", 0.7255, 0.3829, 0.6279], ["O", 0.0173, 0.169, 0.7261], ["O", 0.7408, 0.1691, 0.7298], ["O", 0.6862, 0.3376, 0.7946], ["O", 0.2301, 0.2878, 0.5177], ["O", 0.8696, 0.1963, 0.6558], ["O", 0.3345, 0.9998, 0.6411], ["Ti", 0.8699, 0.8815, 0.5889], ["O", 0.5815, 0.0186, 0.6212], ["O", 0.3131, 0.304, 0.6718], ["O", 0.8447, 0.7976, 0.5445], ["O", 0.9529, 0.3612, 0.7674], ["O", 0.9017, 0.0337, 0.5718], ["O", 0.8397, 0.6268, 0.4928], ["O", 0.7891, 0.1971, 0.889], ["Y", 0.6178, 0.6022, 0.9077], ["Ti", 0.1879, 0.634, 0.6965], ["O", 0.9509, 0.3545, 0.8996], ["Y", 0.5124, 0.9339, 0.9135], ["O", 0.8533, 0.6714, 0.7316], ["O", 0.9651, 0.2761, 0.5464], ["O", 0.4135, 0.4324, 0.7491], ["Ti", 0.9544, 0.7472, 0.5015], ["O", 0.5903, 0.1245, 0.4589], ["Ti", 0.7466, 0.5235, 0.6029], ["O", 0.894, 0.8449, 0.9755], ["O", 0.9447, 0.8649, 0.7011], ["O", 0.036, 0.5478, 0.8675], ["O", 0.1227, 0.6864, 0.9764], ["O", 0.5158, 0.2577, 0.5334], ["O", 0.8762, 0.1793, 0.8108], ["Ti", 0.1493, 0.4023, 0.8743], ["O", 0.3459, 0.1349, 0.579], ["O", 0.7124, 0.9379, 0.9371], ["O", 0.9648, 0.7944, 0.6224], ["O", 0.3893, 0.2154, 0.8267], ["O", 0.5802, 0.7615, 0.5112], ["O", 0.429, 0.2078, 0.7411], ["O", 0.3464, 0.3854, 0.5928], ["Ti", 0.614, 0.8967, 0.6607], ["O", 0.1781, 0.49, 0.9297], ["O", 0.5797, 0.2525, 0.6854], ["O", 0.485, 0.4757, 0.6627], ["O", 0.7657, 0.1711, 0.5081], ["Ti", 0.4433, 0.0042, 0.5967], ["O", 0.4205, 0.9319, 0.4668], ["O", 0.7941, 0.3833, 0.7126], ["O", 0.6084, 0.5709, 0.7359], ["O", 0.1637, 0.8546, 0.8306], ["O", 0.7562, 0.8561, 0.6291], ["Y", 0.9543, 0.4983, 0.7162], ["O", 0.4914, 0.8086, 0.6541], ["Y", 0.715, 0.0708, 0.8406], ["O", 0.3941, 0.4041, 0.4689], ["O", 0.2305, 0.9874, 0.7264], ["O", 0.3634, 0.9595, 0.867], ["Ti", 0.3662, 0.2804, 0.5534], ["O", 0.6927, 0.7216, 0.8065], ["O", 0.1996, 0.7982, 0.6804], ["Ti", 0.5804, 0.5987, 0.5306], ["Ti", 0.8099, 0.2784, 0.7661], ["Ti", 0.0935, 0.6328, 0.9255], ["Ti", 0.9501, 0.2152, 0.8659], ["O", 0.1873, 0.9582, 0.9322], ["Ti", 0.1854, 0.1327, 0.9252], ["Ti", 0.1079, 0.915, 0.6989], ["O", 0.8934, 0.5329, 0.5729], ["O", 0.3349, 0.6694, 0.7935], ["Ti", 0.8922, 0.503, 0.8934], ["O", 0.066, 0.2993, 0.8355], ["O", 0.1693, 0.9575, 0.5769], ["Ti", 0.0204, 0.1955, 0.6707], ["O", 0.9095, 0.8607, 0.4664], ["O", 0.2403, 0.4663, 0.8379], ["O", 0.3698, 0.9468, 0.787], ["O", 0.5295, 0.5654, 0.8142], ["O", 0.4378, 0.5675, 0.542], ["O", 0.6052, 0.2365, 0.9554], ["O", 0.936, 0.5857, 0.9383], ["Ti", 0.0955, 0.3661, 0.5399], ["O", 0.8322, 0.8897, 0.7838], ["O", 0.544, 0.1167, 0.877], ["O", 0.6132, 0.6478, 0.9737], ["O", 0.8552, 0.4007, 0.4665], ["O", 0.0943, 0.8497, 0.7571], ["O", 0.5182, 0.7648, 0.7546], ["O", 0.0454, 0.1126, 0.8896], ["O", 0.0076, 0.0803, 0.4877], ["O", 0.4302, 0.8601, 0.9716], ["O", 0.0734, 0.7527, 0.5427], ["Y", 0.1548, 0.6427, 0.8161], ["Ti", 0.4406, 0.6008, 0.7556], ["Ti", 0.3552, 0.296, 0.7792], ["O", 0.6034, 0.5703, 0.4695], ["Ti", 0.1591, 0.8568, 0.8881], ["O", 0.5851, 0.098, 0.7882], ["O", 0.5537, 0.4117, 0.8789], ["O", 0.8362, 0.9258, 0.8648], ["Ti", 0.7512, 0.285, 0.9366], ["O", 0.5489, 0.9881, 0.7063], ["O", 0.7459, 0.4532, 0.937], ["O", 0.0647, 0.6612, 0.4636]]}, "definitions": "The barrier for holes is the channel's valence edge less the insulator's, and that for electrons is the insulator's conduction edge less the channel's. By our own rule, the glass's valence edge passes over one filled level for every 20 anions, which in oxides usually puts it 0.2 to 0.7 eV under the highest, and with nitrogen can put it further. Its conduction edge passes over up to as many empty levels that are spread over fewer than ten atoms.", "run_times": ["r²SCAN and HSE06 on the channel's crystal in our DFT code (8 atoms): 85 s on 16 vCPUs (Intel Xeon).", "melt, quench and vibrations of the glass with PET-MAD, 6 runs (116 atoms): 1,840 to 1,941 s each on 4 vCPUs (AMD EPYC).", "r²SCAN relaxation of the glass in our DFT code, 6 runs (116 atoms): 172 to 366 s each on 16 vCPUs (AMD EPYC).", "levels of the glass in our DFT code, once with HSE06 and twice with dielectric-dependent PBE0, 6 runs (116 atoms): 298 to 775 s each on 16 vCPUs (AMD EPYC, Intel Xeon).", "melt and quench of the insulator on the channel with PET-MAD, 10 runs (245 atoms): 1,156 to 2,192 s each on 16 vCPUs (AMD EPYC).", "r²SCAN relaxation of the stack in our DFT code, 10 runs (245 atoms): 227 to 629 s each on 16 vCPUs (AMD EPYC, Intel Xeon)."]}